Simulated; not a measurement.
{"formula": "V4CP2", "space_group": "P-62m", "property": "Bader charges", "method": {"name": "r²SCAN, with Bader's analysis of the density", "program": "our DFT code", "known_error": "In our tests on over 100 crystals, our DFT code's and VASP's mean charges of an element differed by 0.01 e in the median, and by about 0.3 e at most, in perchlorates, where our DFT code's match a calculation with all the electrons."}, "notes": ["Sites are numbered by element in the order of the structure's list, and are given only where an element's atoms differ by 0.05 e or more.", "A Bader charge is not an oxidation state: in a salt it's usually smaller, and in an alloy it also counts how the atoms share the space.", "Our own script averages the atoms' charges, and gives any maximum of the density on a bond between two like atoms of a non-metal or metalloid to those atoms.", "Electrons between the atoms, as in an electride, count as an atom's unless the density has a maximum there."], "caution": "The crystal's structure or ground state is in some doubt; see the notes after the results.", "values": {"mean_charges_e": {"V": 1.18, "C": -1.82, "P": -1.44}, "charges_of_unlike_sites_e": {"V1": 1.28, "V2": 1.16, "V3": 1.13, "P1": -1.06, "P2": -1.67, "P3": -1.42}, "mean_basin_volumes_Å3": {"V": 9.2, "C": 11.1, "P": 16.9}}, "structure": {"cell": {"a": 9.488, "c": 3.15}, "sites": [["V", "3f", 0.186, 0, 0], ["V", "3f", 0.4665, 0, 0], ["V", "6k", 0.2077, 0.7559, 0.5], ["C", "3g", 0.3304, 0, 0.5], ["P", "1b", 0, 0, 0.5], ["P", "2c", "1/3", "2/3", 0], ["P", "3f", 0.7175, 0, 0]], "relaxed_in": "r²SCAN", "starting_structure": "a calculated one from the Materials Project"}, "ground_state": {"method": "r²SCAN", "program": "our DFT code", "energy_above_hull_meV_per_atom": 0, "magnetic_order": "ferromagnetic", "kind_of_order_is_decided_in_this_method": false}, "notes_on_the_results": {"notes": ["The remaining notes are on the crystal's structure and ground state.", "The magnetic order is undecided, since the lowest states are too close to rank with confidence. DFT often gives a metal weak moments that the real one lacks, so this one's may not be real."]}, "run_times": {"this_property": ["Our DFT code, r²SCAN single point with Bader charges (21 atoms, 432 k-points, spin-polarised): 2.3 min on 16 vCPUs (AMD EPYC)."]}}